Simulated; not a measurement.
{"formula": "AlCr2VO6", "space_group": "R3", "property": "lattice thermal conductivity", "of": {"temperature_K": 300}, "method": {"name": "the phonons' Boltzmann equation with three-phonon, four-phonon and isotope scattering but none by spins, and wave-like tunnelling between branches, on forces from r²SCAN+U", "program": "The DFT code, phono3py 4.13 and FourPhonon 1.3, with our own scripts for the force constants", "known_error": "In our test of r²SCAN near 300 K on 44 crystals that are bonded in three dimensions, it lay typically 13% above single crystals' measured values and 50% above polycrystals', and one in ten was off by a factor of 2. None of those was a metal or a magnet, or held hydrogen."}, "notes": ["The conductivity is a mean over directions, for the perfect lattice as it is at 0 K, whether or not that survives to this temperature.", "The force constants were fitted to the forces in 142 randomly displaced supercells, with Born charges found by perturbation theory with PBEsol+U, on the crystal as relaxed in that, with a U of 2.8 eV on Cr and 2.4 eV on V.", "The forces are those of the ferrimagnetic state that was calculated, at 0 K. Heat that the spins carry is left out, and so is their scattering of phonons. That scattering would lower the lattice's part, above all where the spins are disordered. In our test at 300 K, MnF₂, MnO and MnTe, and NiO and Fe₂O₃ with a U, came out at 0.7 to 1.4 times their measured conductivities, but Cr₂O₃ at 3.4 times.", "The strongest bonds set the cubic forces' share, which says little of a loosely held atom.", "The carriers' medians are weighted by the heat that each mode carries, and that of the free path needn't be the product of the other two. These medians follow whichever modes still carry the heat, so more scattering can raise them.", "Branches are counted from the lowest at each wavevector.", "The phonons' mesh has 1,089 wavevectors, and a listed mode's share of the heat is that of all its equivalent wavevectors together. The modes nearest Γ also stand for the longer waves that the mesh misses, so their shares, and those of the lowest frequencies, depend on the mesh.", "Tunnelling between branches is in the conductivity, and is left out of the shares of the heat and of the medians.", "The grains' walls are taken to scatter every phonon. The values by axis within one grain include tunnelling.", "The crystal is taken as perfectly ordered, and any mixing of its elements on one kind of site, as in a solid solution, would usually lower the conductivity, and greatly if their masses differ widely.", "An element's sites are numbered in the order in which the structure lists them.", "The heat capacity and the diffusivity too are the vibrations' alone.", "Wavevectors q are in the reciprocal axes of the conventional cell.", "The remaining notes are on the crystal's structure and ground state.", "In our tests on oxides, the gap in r²SCAN with a U missed measured ones by 0.5 eV on average, and was about as often too wide as too narrow.", "r²SCAN+U can choose the wrong magnetic order, or give one to a crystal that really has none."], "caution": "The crystal's structure or ground state is in some doubt; see the notes after the results.", "values": {"conductivity_W_per_m_K": 26, "conductivity_by_axis_W_per_m_K": {"a": 25, "b": 25, "c": 28}, "isotopically_pure_conductivity_W_per_m_K": 26, "conductivity_in_100_nm_grains_W_per_m_K": 14, "conductivity_by_axis_within_one_100_nm_grain_W_per_m_K": {"a": 14, "b": 14, "c": 15}, "frequency_below_which_heat_is_carried_in_100_nm_grains_cm-1": {"50%": 153, "90%": 294}, "percent_of_heat_by_the_lowest_three_branches_in_100_nm_grains": 76, "lattice_thermal_diffusivity_mm2_per_s": 8.5, "isochoric_heat_capacity_MJ_per_m3_K": 3.05, "heat_carriers": {"median_free_path_nm": 69, "median_speed_km_per_s": 4.8, "median_lifetime_ps": 13, "percent_of_heat_capacity_that_carries_half_the_heat": 1.1}, "frequency_below_which_heat_is_carried_cm-1": {"50%": 110, "90%": 241}, "percent_of_heat_by_frequency_cm-1": {"0 to 50": 8, "50 to 100": 37, "100 to 150": 22, "150 to 200": 16, "200 to 250": 7, "250 to 300": 4, "over 300": 5}, "percent_of_heat_by_branch": {"1": 32, "2": 26, "3": 28, "4": 3, "5": 1, "6": 2, "7 to 30": 7}, "modes_that_carry_the_most_heat": [{"branch": 3, "at": "q = (1/11, 0, 0)", "equivalent_wavevectors": 6, "frequency_cm-1": 64, "speed_km_per_s": 8.9, "lifetime_ps": 52, "percent_of_heat": 6.2}, {"branch": 3, "at": "q = (0, 0, 1/3)", "equivalent_wavevectors": 2, "frequency_cm-1": 72, "speed_km_per_s": 8.6, "lifetime_ps": 77, "percent_of_heat": 3.9}, {"branch": 1, "at": "q = (1/11, 0, 0)", "equivalent_wavevectors": 6, "frequency_cm-1": 35, "speed_km_per_s": 4.9, "lifetime_ps": 92, "percent_of_heat": 3.4}, {"branch": 1, "at": "q = (1/11, 0, 1/3)", "equivalent_wavevectors": 6, "frequency_cm-1": 52, "speed_km_per_s": 4.8, "lifetime_ps": 94, "percent_of_heat": 3.3}, {"branch": 2, "at": "q = (1/11, 0, 0)", "equivalent_wavevectors": 6, "frequency_cm-1": 38, "speed_km_per_s": 5.3, "lifetime_ps": 68, "percent_of_heat": 2.9}, {"branch": 1, "at": "q = (0, 1/11, 1/3)", "equivalent_wavevectors": 6, "frequency_cm-1": 53, "speed_km_per_s": 4.8, "lifetime_ps": 77, "percent_of_heat": 2.7}, {"branch": 2, "at": "q = (0, 1/11, 1/3)", "equivalent_wavevectors": 6, "frequency_cm-1": 55, "speed_km_per_s": 5.1, "lifetime_ps": 51, "percent_of_heat": 2.1}, {"branch": 3, "at": "q = (1/11, 0, 1/3)", "equivalent_wavevectors": 6, "frequency_cm-1": 97, "speed_km_per_s": 8.7, "lifetime_ps": 17, "percent_of_heat": 1.9}], "heat_capacity_weighted_anharmonic_linewidth_percent_of_frequency": 0.74, "cubic_forces_at_classical_thermal_displacements_percent_of_harmonic": 13, "four_phonon_percent_of_heat_carrying_phonons_scattering": 2, "tunnelling_percent_of_conductivity": 1}, "structure": {"cell": {"a": 4.936, "c": 13.55}, "sites": [["Al", "3a", 0, 0, 0], ["Cr", "3a", 0, 0, 0.1987], ["Cr", "3a", 0, 0, 0.6984], ["V", "3a", 0, 0, 0.4999], ["O", "9b", -0.0002, 0.7016, 0.0981], ["O", "9b", 0.0133, 0.3603, 0.2693]], "relaxed_in": "r²SCAN+U (U = 1 eV on Cr and 1 eV on V)", "starting_structure": "a calculated one from the Alexandria database"}, "ground_state": {"method": "r²SCAN+U", "program": "dft", "energy_above_hull_meV_per_atom": 17, "magnetic_order": "ferrimagnetic", "kind_of_order_is_decided_in_this_method": false}, "notes_on_the_results": {"notes": ["The conductivity would be 2% higher without four-phonon scattering, and unchanged in the relaxation-time approximation.", "Our own correction for the longest sound waves, which phono3py's mesh samples poorly, gives 13% of the conductivity.", "By the fitted force constants, the lowest optical mode at Γ is 253 cm⁻¹, moving the atoms mostly along c, with 48% of its kinetic energy on Cr (35% on Cr1 and 13% on Cr2), 37% on V and 10% on Al; and the lowest mode of the waves that double the cell, at q = (0, 1/2, 1), is 165 cm⁻¹, with 38% of its kinetic energy on Cr (21% on Cr2 and 17% on Cr1), 28% on V and 27% on O (14% on O2 and 13% on O1). A mode can be low because its atoms are heavy, so these shares needn't show which atom is held most loosely.", "A separate calculation of its harmonic spectrum, by frozen waves, found no imaginary mode at its own wavevectors.", "The remaining notes are on the crystal's structure and ground state.", "The magnetic order is undecided, since the lowest states are too close to rank with confidence.", "The gap depends on the order: in r²SCAN+U and on the same k-points, another state, with opposed spins and no net moment, has a gap that is 0.08 eV narrower."]}, "run_times": {"this_property": ["Drawing of randomly displaced supercells: 2 s on 4 vCPUs (Intel Xeon).", "r²SCAN+U single point, 146 runs (spin-polarised): from 14 s (30 atoms, 18 k-points) to 84 s (50 atoms, 50 k-points) on 16 vCPUs (AMD EPYC), summing to 61 min.", "PBEsol+U single point, 5 runs (10 atoms, spin-polarised): from 4 s (4×4×4 k-mesh, light settings) to 13 s (432 k-points) on 4 vCPUs (AMD EPYC), summing to 38 s.", "PBEsol+U search for the lowest filling of the orbitals, 2 runs (10 atoms, 3×3×3 k-mesh, spin-polarised, light settings): 3 to 14 s each on 4 vCPUs (AMD EPYC).", "PBEsol+U relaxation (10 atoms, 100 k-points, spin-polarised, 5 steps): 16 s on 4 vCPUs (AMD EPYC).", "PBEsol+U single point with band energies (10 atoms, 432 k-points, bands at 141 k-points, spin-polarised): 12 s on 16 vCPUs (AMD EPYC).", "PBEsol+U single point with band energies, 2 runs (10 atoms, 432 k-points, spin-polarised): 20 s (bands at 19 k-points) and 30 s (bands at 57 k-points) on 4 vCPUs (AMD EPYC).", "PBEsol+U DFPT permittivity and Born charges with their ground state (10 atoms, 196 k-points, further k-points of its own for the field's response, spin-polarised): 22 s on 16 vCPUs (AMD EPYC).", "phono3py and FourPhonon, phonon Boltzmann transport with three-phonon scattering and randomly sampled four-phonon processes, after a fit of force constants to given forces (10 atoms, 1,089 three-phonon q-points): 5.0 min on 16 vCPUs (AMD EPYC).", "Together these used 18 vCPU-hours."]}}